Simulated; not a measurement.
{"formula": "SbAs3Se6", "space_group": "P2_1/m", "property": "pair of antisites", "of": {"defect": "As and Sb on each other's sites", "charge": 0}, "method": {"name": "r²SCAN+rVV10 supercell, relaxed in a fixed cell", "program": "dft", "known_error": "It wasn't checked against measurement; in our tests larger cells changed it by up to 0.52 eV, and may change it by more where the two atoms aren't neighbours or leave their sites."}, "notes": ["Two nearby atoms of unlike elements, from among As and Sb, were exchanged in a supercell of 60 atoms that repeats every 11.4 Å, and all atoms were relaxed in the fixed cell.", "Only the neutral defect was calculated, though in a crystal with a gap a charged one may cost less.", "An element's sites are numbered in the order in which the structure lists them.", "The values leave out spin–orbit coupling.", "The remaining notes are on the crystal's structure and ground state.", "Without spin–orbit coupling, a narrow gap in r²SCAN+rVV10 of a compound of Sb, Te, Hg or Tl can be too wide as well as too narrow."], "values": {"energy_to_exchange_two_nearby_atoms_eV": 0.03}, "structure": {"cell": {"a": 11.642, "b": 3.809, "c": 12.126, "beta": 107.32}, "sites": [["Sb", "2e", 0.1679, 0.25, 0.4781], ["As", "2e", 0.3645, 0.25, 0.947], ["As", "2e", 0.5882, 0.25, 0.6299], ["As", "2e", 0.9143, 0.25, 0.1488], ["Se", "2e", 0.14, 0.25, 0.9928], ["Se", "2e", 0.2532, 0.25, 0.2959], ["Se", "2e", 0.5602, 0.25, 0.8944], ["Se", "2e", 0.6041, 0.25, 0.437], ["Se", "2e", 0.7385, 0.25, 0.2149], ["Se", "2e", 0.984, 0.25, 0.6312]], "relaxed_in": "r²SCAN+rVV10", "starting_structure": "a calculated one from the Alexandria database"}, "ground_state": {"method": "r²SCAN+rVV10", "program": "dft", "energy_above_hull_meV_per_atom": 27, "magnetic_order": "none"}, "notes_on_the_results": {"notes": ["The cheapest pair is As3–Sb (4.20 Å), whose exchange takes 0.03 eV.", "The mean distance to the atoms that were nearest to each site goes from 2.48 to 2.68 Å with Sb on As3's site (3 Se) and from 2.67 to 2.46 Å with As on Sb's site (3 Se).", "The crystal's gap in r²SCAN+rVV10 is 0.63 eV, and the swap leaves no level deep in it, and no free electrons or holes.", "A learned potential (PET-OMat) gave DFT its first guesses, and found no other low minimum by pushing the atoms around this pair, leaving aside any in which it goes back. Also relaxed: As2–Sb (3.95 Å), 0.07 eV higher; As1–Sb (5.46 Å), 0.12 eV higher."]}, "run_times": {"this_property": ["The learned potential PET-OMat, relaxations of a supercell with an antisite pair (60 atoms, 3 defect positions): 23 s on 16 vCPUs (Intel Xeon).", "r²SCAN+rVV10 relaxation in a fixed cell, 4 runs (60 atoms, 6 k-points): from 47 s to 64 s (both of those: 8 steps) on 16 vCPUs (AMD EPYC), summing to 3.7 min.", "r²SCAN+rVV10 single point, 6 runs: from 16 s (20 atoms, 18 k-points) to 1.9 min (60 atoms, 6 k-points, spin-polarised) on 4 vCPUs, summing to 7.2 min.", "r²SCAN+rVV10 single point, 5 runs (60 atoms): from 40 s (6 k-points, spin-polarised) to 78 s (24 k-points) on 16 vCPUs (AMD EPYC), summing to 4.8 min.", "Together these used 2.8 vCPU-hours.", "Its runs, timed or not, include those on the perfect crystal."]}}